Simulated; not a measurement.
{"formula": "MnPdS4", "space_group": "Imma", "property": "refractive index and optical absorption", "method": {"name": "r²SCAN by independent particles, moved to HSE06's gap, without excitons, local fields, phonons or spin–orbit coupling", "program": "dft", "known_error": "We have no test on magnets, and in our tests on 54 other crystals with direct gaps over 1.2 eV, it missed the refractive index measured below the gap by 3% on average."}, "notes": ["In a magnet one shift for all transitions is crude, and those within an ion's own shell, which colour many such crystals, are missing.", "HSE06 can hold up moments and open a false gap in a compound that is really a metal, as many with one d electron or a mixed valence are.", "The onsets share the error of HSE06's gap. In our tests on 44 magnetic insulators of 3d metals, HSE06 missed the measured gap, mostly an edge of absorption, by 0.7 eV on average, and was usually too wide.", "The remaining notes are on the crystal's structure and ground state.", "r²SCAN can choose the wrong magnetic order, or give one to a crystal that really has none."], "caution": "The crystal's structure or ground state is in some doubt; see the notes after the results.", "values": {"refractive_index_at_long_wavelengths": 3.9, "electronic_permittivity": 15.2, "refractive_index_at_589_nm": 4.55, "refractive_index_at_589_nm_by_polarisation": {"along a": 4.58, "along b": 4.55, "along c": 4.55}, "birefringence_at_long_wavelengths": 0.052, "birefringence_at_589_nm": 0.033, "abbe_number": null, "onset_of_direct_absorption_at_1_per_μm_eV": 1.2, "onset_above_band_gap_eV": 0.58, "onset_of_direct_absorption_at_10_per_μm_eV": 1.4, "direct_absorption_at_589_nm_per_μm": 52, "efficiency_of_an_ideal_solar_cell_0.5_μm_thick_by_direct_absorption_percent": 12.7}, "structure": {"cell": {"a": 6.765, "b": 7.076, "c": 9.72}, "sites": [["Mn", "4c", 0.25, 0.25, 0.25], ["Pd", "4a", 0, 0, 0], ["S", "8h", 0, 0.0206, 0.2462], ["S", "8i", 0.2374, 0.25, 0.0093]], "relaxed_in": "r²SCAN", "starting_structure": "a calculated one from the Alexandria database"}, "ground_state": {"method": "r²SCAN", "program": "dft", "energy_above_hull_meV_per_atom": 65, "magnetic_order": "antiferromagnetic"}, "notes_on_the_results": {"notes": ["Every transition is moved up by 0.36 eV, which makes the least direct gap 0.75 eV, as in HSE06. The band gap in HSE06 is 0.62 eV, and without phonons nothing is absorbed between the two.", "The transition across r²SCAN's least direct gap is forbidden or nearly so: its Kane energy 2|p|²/m is under 0.01 eV. The first transition at that point whose mean Kane energy is 1 eV or more lies 0.97 eV higher.", "Direct absorption that is under 1 per μm, but can still matter in a thick piece, begins at the least direct gap of 0.75 eV.", "Some polarisation reaches 1 per μm at 1.17 eV, and at 1.26 eV all of them do, a spread of 0.09 eV. By axis, it is first reached at 1.17 eV along a, 1.26 eV along b and 1.20 eV along c.", "Up to 8 eV, the mean ε₂, smoothed by 0.1 eV, has a peak of 21 at 2.1 eV.", "Light of 589 nm lies above the direct gap, so the index there is the real part of a complex one, which we haven't tested and which can change fast with the wavelength. The mean index doesn't rise from 656 nm to 486, where it is 5.00 and 3.54, so it has no Abbe number.", "Sunlight (AM1.5G) offers 61.6 mA/cm² above the band gap of 0.62 eV, of which a film 500 nm thick on a mirror, with no reflection at its front, absorbs 41.1 by direct transitions. With only the radiative loss of a perfect absorber with that gap, a film's efficiency would be 12.7%.", "The remaining notes are on the crystal's structure and ground state.", "Calculated moments can open a gap as narrow as this crystal's in one that is really a metal, as r²SCAN's do in TaSe₂, though a real gap may also be wider."]}, "run_times": {"this_property": ["HSE06 single point with band energies, 2 runs (24 atoms, 3×3×3 k-mesh, spin-polarised): 86 s (bands at 5 k-points) and 88 s (bands at 7 k-points) on 16 vCPUs (AMD EPYC).", "HSE06 single point with band energies (24 atoms, 3×3×3 k-mesh, bands at 5 k-points, spin-polarised): 56 s on 32 vCPUs (AMD EPYC).", "PBEsol+U single point, 6 runs (24 atoms, 8 k-points, spin-polarised): 11 to 21 s each on 4 vCPUs, summing to 1.7 min.", "PBEsol+U search for the lowest filling of the orbitals (24 atoms, 8 k-points, spin-polarised, light settings): 16 s on 4 vCPUs (Intel Xeon).", "r²SCAN single point with independent-particle optics (24 atoms, 90 k-points, 45-point k-mesh for the optics, 244 bands, k·p interpolation between the k-points, spin-polarised): 97 s on 16 vCPUs (AMD EPYC).", "r²SCAN single point with independent-particle optics (24 atoms, 90 k-points, 1 k-point for the optics, 69 empty bands, spin-polarised): 44 s on 16 vCPUs (AMD EPYC).", "Together these used 2.0 vCPU-hours."]}}